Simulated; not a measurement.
{"material": "amorphous Si₈₆B₁₄ at 2.199 g/cm³", "family": "covalent amorphous films", "design": {"base": "Si", "second": "B", "second_percent": 14, "third": null, "third_percent": 0, "fourth": null, "fourth_percent": 0, "packing": 94}, "nominal_atomic_percent": {"B": 14.0, "Si": 86.0}, "method": "One cell of this glass, which learned potentials quenched from the melt and DFT then relaxed. One cell's values scatter about the glass's. Springs hindered gas molecules from forming while it was hot, and where there is Si they also hinder any O from bonding to C or H. The density is an input. So fast a quench leaves far more dangling bonds than a real film has, and the composition may really crystallise or unmix. VASP then calculated the cells in r²SCAN+rVV10 at one k-point, without spin. A cell counts as relaxed if no force is over 0.15 eV/Å. A learned potential proposes how the ions follow a strain or a field, and directions in which it slides are pinned. That can leave one cell's modulus a fifth too high. The moduli are Voigt's averages, an upper bound. Neighbours are counted within 0.4 Å of the sum of their covalent radii but not across four-membered rings, and their means are over the atoms other than hydrogen. The mean bond length averages each kind of bond's median, and leaves out bonds to hydrogen. The formation energy is from the elements' crystals and molecules, whose runs had their own cutoff and k-meshes, with no correction. The electrons' responses are plain r²SCAN's. The spectrum is of independent electrons on a finer mesh, with the empty bands raised by HSE06's shift. The index is at 633 nm, from ε∞ in a finite field, with that spectrum's dispersion. A defect's absorption can pull a cell's index below √ε∞.", "check_against_measurements": {"summary": "Against measurements on deposited films, at their measured densities, this method's mean error, and its root-mean-square error in a change, were: Young's modulus 15% high and 31% (9 cases, and 4 with no value); index 31% high and 76% (10 cases, and 7 with no value); dielectric constant κ 4% low and 23% (13 cases, and 1 with no value). Over amorphous materials of all sorts, they were 1% high and 2% for 50 bond lengths, and 1% high and 13% for 53 coordination numbers. The index did no better than predicting no change. No formation energy or thermal conductivity was compared.", "properties": {"Young's modulus": {"bar": "missed, with an error in a change of 31%, against a bar of 22% and 143% for predicting no change", "least_change_taken_as_resolved": "37%"}, "dielectric constant κ": {"bar": "missed, with an error in a change of 23%, against a bar of 15% and 40% for predicting no change", "least_change_taken_as_resolved": "27%"}, "mean bond length": {"bar": "missed, with an error in a change of 2.7% among films, against a bar of 2% and 22% for predicting no change", "least_change_taken_as_resolved": "4%"}, "mean coordination number": {"bar": "missed, with an error in a change of 13% (15% among films), against a bar of 10% and 69% for predicting no change", "least_change_taken_as_resolved": "17%"}}, "failed": {"refractive index": "an error in a change of 76%, against a bar of 3.5% and 18% for predicting no change"}}, "atoms_in_the_cell": {"B": 14, "Si": 86}, "density_g_per_cm3": 2.199, "youngs_modulus_gpa": 124.376, "mean_coordination": 4.18, "mean_bond_length_angstrom": 2.271, "formation_energy_ev_per_atom": 0.254, "pressure_gpa": -3.37, "bulk_modulus_gpa": 69.333, "shear_modulus_gpa": 51.779, "failures": [], "structure_from_the_learned_potential": {"cubic_cell_side_angstrom": 12.468, "positions_angstrom": {"B": [[7.047, 11.448, 11.124], [7.592, 12.339, 9.681], [4.732, 5.553, 10.201], [7.234, 10.571, 9.596], [6.348, 0.612, 10.798], [5.264, 11.799, 11.325], [5.817, 10.222, 10.641], [4.728, 0.531, 10.001], [5.023, 12.128, 8.382], [6.764, 11.716, 8.257], [3.447, 7.76, 5.441], [6.205, 0.777, 9.054], [5.678, 10.349, 8.722], [5.107, 8.182, 5.777]], "Si": [[0.427, 3.986, 4.85], [0.155, 9.501, 6.627], [1.903, 8.997, 4.947], [7.887, 4.092, 8.903], [11.68, 5.766, 8.08], [10.772, 9.347, 9.822], [6.363, 2.526, 8.128], [5.498, 8.782, 1.782], [7.036, 1.822, 12.276], [9.327, 7.201, 0.609], [5.544, 11.907, 5.095], [2.263, 10.95, 3.497], [6.294, 9.665, 5.024], [4.055, 6.854, 8.78], [11.13, 9.328, 3.418], [2.003, 8.076, 9.583], [11.907, 0.954, 2.8], [4.933, 4.537, 5.257], [1.047, 1.696, 4.487], [6.345, 6.56, 5.251], [4.101, 11.049, 9.829], [3.076, 1.917, 10.068], [3.471, 9.989, 1.708], [6.652, 3.079, 4.315], [7.699, 7.849, 7.856], [2.254, 2.687, 7.907], [1.349, 4.271, 1.186], [1.728, 0.748, 6.643], [11.351, 11.648, 9.497], [12.432, 10.217, 0.476], [4.494, 11.874, 0.663], [2.015, 7.107, 11.733], [8.735, 7.162, 4.775], [0.018, 11.15, 2.585], [8.877, 3.318, 3.226], [4.4, 2.822, 6.892], [12.467, 2.38, 0.86], [5.315, 1.203, 3.602], [0.646, 7.916, 3.195], [7.059, 4.173, 0.09], [10.564, 3.26, 12.25], [0.653, 11.446, 7.857], [5.461, 8.522, 7.771], [1.237, 5.553, 3.235], [9.686, 12.426, 5.571], [9.124, 8.239, 2.706], [10.006, 5.712, 6.221], [3.47, 4.084, 10.838], [1.465, 1.223, 11.788], [5.368, 6.649, 2.938], [9.997, 2.779, 8.803], [4.351, 6.654, 11.857], [7.906, 5.65, 7.175], [8.746, 11.302, 12.426], [3.023, 6.262, 6.728], [1.925, 10.453, 9.639], [3.1, 1.224, 1.002], [9.158, 4.634, 1.097], [12.327, 8.007, 8.521], [5.206, 5.174, 1.148], [9.573, 0.908, 3.339], [7.459, 12.212, 6.392], [4.11, 0.36, 6.691], [6.289, 0.516, 1.641], [0.56, 11.612, 11.183], [7.728, 7.407, 11.336], [9.985, 2.162, 6.512], [3.412, 6.072, 4.119], [7.63, 2.123, 6.233], [6.758, 5.34, 10.55], [8.449, 9.112, 6.039], [9.478, 0.675, 9.74], [10.508, 3.824, 4.956], [1.226, 4.888, 11.33], [1.175, 4.715, 7.038], [8.197, 11.78, 2.167], [8.482, 8.948, 9.674], [9.312, 1.229, 11.98], [2.917, 0.855, 3.322], [7.319, 9.747, 2.911], [5.766, 8.557, 11.899], [1.57, 8.618, 1.039], [10.388, 9.335, 12.187], [11.503, 4.231, 10.107], [3.564, 3.564, 0.727], [10.557, 10.133, 5.576]]}}, "structure_relaxed_by_dft": {"cubic_cell_side_angstrom": 12.468, "positions_angstrom": {"B": [[7.062, 11.438, 11.141], [7.598, 12.311, 9.666], [4.735, 5.525, 10.211], [7.234, 10.542, 9.615], [6.352, 0.613, 10.79], [5.269, 11.794, 11.337], [5.819, 10.209, 10.668], [4.731, 0.519, 10.002], [5.013, 12.101, 8.381], [6.752, 11.651, 8.269], [3.412, 7.785, 5.479], [6.211, 0.75, 9.041], [5.661, 10.317, 8.762], [5.084, 8.25, 5.833]], "Si": [[0.41, 3.998, 4.85], [0.187, 9.507, 6.614], [1.885, 8.999, 4.92], [7.888, 4.069, 8.821], [11.63, 5.802, 8.078], [10.787, 9.356, 9.833], [6.355, 2.477, 8.077], [5.519, 8.799, 1.811], [7.051, 1.823, 12.258], [9.302, 7.189, 0.623], [5.534, 12.045, 5.099], [2.276, 10.949, 3.504], [6.202, 9.763, 5.015], [4.062, 6.821, 8.811], [11.138, 9.298, 3.402], [1.983, 8.077, 9.583], [11.918, 0.939, 2.789], [5.029, 4.528, 5.217], [1.031, 1.71, 4.482], [6.33, 6.661, 5.237], [4.099, 11.046, 9.854], [3.074, 1.914, 10.067], [3.478, 9.972, 1.719], [6.686, 3.091, 4.267], [7.66, 7.891, 7.865], [2.243, 2.706, 7.914], [1.38, 4.258, 1.21], [1.688, 0.765, 6.639], [11.36, 11.657, 9.495], [12.445, 10.216, 0.482], [4.49, 11.862, 0.674], [2.026, 7.089, 11.734], [8.73, 7.255, 4.804], [0.026, 11.142, 2.589], [8.909, 3.313, 3.183], [4.392, 2.858, 6.894], [0.014, 2.381, 0.86], [5.308, 1.281, 3.546], [0.644, 7.908, 3.169], [7.068, 4.168, 0.051], [10.583, 3.231, 12.237], [0.663, 11.45, 7.861], [5.42, 8.515, 7.815], [1.266, 5.561, 3.249], [9.71, 12.427, 5.537], [9.105, 8.269, 2.709], [10.027, 5.768, 6.196], [3.499, 4.047, 10.866], [1.476, 1.214, 11.789], [5.399, 6.648, 2.934], [9.99, 2.749, 8.766], [4.366, 6.649, 11.853], [7.926, 5.704, 7.14], [8.762, 11.284, 12.445], [2.804, 6.462, 6.874], [1.92, 10.457, 9.661], [3.109, 1.214, 1.001], [9.178, 4.62, 1.056], [12.315, 8.026, 8.513], [5.22, 5.16, 1.148], [9.585, 0.911, 3.307], [7.52, 11.85, 6.393], [4.075, 0.391, 6.716], [6.295, 0.527, 1.627], [0.549, 11.617, 11.203], [7.724, 7.388, 11.329], [9.947, 2.144, 6.483], [3.445, 6.083, 4.175], [7.588, 1.996, 6.165], [6.748, 5.321, 10.503], [8.455, 9.222, 6.114], [9.476, 0.658, 9.712], [10.484, 3.84, 4.951], [1.267, 4.85, 11.339], [1.107, 4.731, 7.057], [8.191, 11.799, 2.174], [8.508, 8.933, 9.688], [9.331, 1.201, 11.968], [2.906, 0.872, 3.319], [7.321, 9.791, 2.949], [5.764, 8.542, 11.913], [1.591, 8.618, 1.021], [10.422, 9.295, 12.193], [11.518, 4.195, 10.082], [3.586, 3.544, 0.75], [10.604, 10.123, 5.562]]}}, "run_times": ["melt and quenches on learned NEPs in LAMMPS, and an anneal on PET-MAD-S 1.6, 6 runs (100 atoms): 3,749 to 4,882 s each on 4 vCPUs (AMD EPYC).", "r²SCAN+rVV10 relaxation in VASP, 6 runs (100 atoms): 414 to 839 s each on 16 vCPUs (AMD EPYC, Intel Xeon).", "r²SCAN response to a field in VASP, with no result, 3 runs: 30 to 59 s each on 16 vCPUs (AMD EPYC, Intel Xeon).", "r²SCAN+rVV10 elastic constants in VASP, 6 runs (100 atoms): 491 to 861 s each on 16 vCPUs (AMD EPYC, Intel Xeon).", "HSE06 levels in VASP, 4 runs (100 atoms): 87 to 129 s each on 16 vCPUs (AMD EPYC, Intel Xeon).", "r²SCAN optical spectrum in VASP, 4 runs (100 atoms): 356 to 469 s each on 16 vCPUs (AMD EPYC).", "r²SCAN response to a field in VASP (100 atoms): 1,499 s on 16 vCPUs (AMD EPYC).", "r²SCAN+rVV10 force constants in VASP (100 atoms): 432 s on 16 vCPUs (AMD EPYC)."]}